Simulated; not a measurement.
{"formula": "MnFeB2", "space_group": "P2_1/m", "property": "magnetic ground state among collinear orders", "method": {"name": "r²SCAN", "program": "dft", "known_error": "On metals of V to Ni other than oxides and halides in our tests, it told rightly whether a magnet has a net moment or is an antiferromagnet in 82 of 96, made strong magnets' net moments 14% too large on average, and gave moments to 13 of 22 that have no magnetic order. Its competing phases and elements may have used any of our builds. Put on one zero, their energies agreed within 0.13 meV per atom in nine of ten, but about one magnetic run in fifty ended in another state."}, "notes": ["The moments are spins alone, and a site's is that within a sphere whose radius is about 0.4 of its atom's shortest bond.", "A label such as B1 counts that element's sites, in the structure's order.", "Moments that are too large can reverse the polarisation's sign, as they do in iron.", "r²SCAN puts the magnetic metals Cr, Fe and Co too low in energy beside many of their compounds, so one that has been made can seem unstable, most of all where that element is among its competing phases.", "In our tests r²SCAN made most magnetic metals' net moments too large, a few by over half. A weak moment can be several times too large, and even a large one may not be real."], "caution": "Some of these results are doubtful; see the notes after them.", "values": {"magnetic_order": "ferromagnetic", "kind_of_order_is_decided_in_this_method": true, "net_moment_μB_per_formula_unit": 4.18, "magnetisation_T": 1.48, "site_moments_μB": {"Mn": 2.16, "Fe": 2.17, "B1": -0.09, "B2": -0.07}, "spin_polarisation_at_fermi_level_percent": -17, "list_of_orders": [{"order": "parallel spins", "energy_meV_per_magnetic_atom": 0}, {"order": "spins opposed in all of the Fe–Fe pairs at 2.63 Å, none of the Mn–Mn pairs at 2.63 Å, none of the Fe–Mn pairs at 2.64 Å and all at 2.94 Å", "energy_meV_per_magnetic_atom": 75}, {"order": "spins opposed in none of the Fe–Fe pairs at 2.63 Å, all of the Mn–Mn pairs at 2.63 Å, none of the Fe–Mn pairs at 2.64 Å and none at 2.94 Å", "energy_meV_per_magnetic_atom": 78}, {"order": "Fe opposed to Mn (spins opposed in none of the Fe–Fe pairs at 2.63 Å, none of the Mn–Mn pairs at 2.63 Å, all of the Fe–Mn pairs at 2.64 Å and all at 2.94 Å)", "energy_meV_per_magnetic_atom": 235}]}, "measured": ["Measured on MnFeB2 (alloy, Pnma): saturation moment per atom 0.6816 μB (magnetometry)."], "structure": {"cell": {"a": 4.085, "b": 2.934, "c": 5.503, "beta": 90.26}, "sites": [["Mn", "2e", 0.1216, 0.25, 0.1769], ["Fe", "2e", 0.3787, 0.25, 0.6762], ["B", "2e", 0.618, 0.25, 0.0342], ["B", "2e", 0.8859, 0.25, 0.5354]], "relaxed_in": "r²SCAN", "starting_structure": "a calculated one from the Open Quantum Materials Database"}, "ground_state": {"method": "r²SCAN", "program": "dft", "energy_above_hull_meV_per_atom": 23}, "notes_on_the_results": {"notes": ["By their coarse meshes of k-points, the list's energies can be several meV off.", "The polarisation is averaged over about 0.1 eV, and is negative since it favours the minority spin.", "The crystal lies 23 meV per atom above another structure of this formula, one from our own calculations in space group Amm2.", "This is the lowest state found from 30 collinear starts. The list's distances and energies, per Mn or Fe atom, are from rougher runs with fewer k-points, on the structure relaxed from parallel spins. With the two compared states relaxed and with the full k-points, the best other state lies 59 meV per Mn or Fe atom higher. The list leaves out further states, from +84 up."]}}